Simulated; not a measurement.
{"formula": "K3La2HoTe6", "space_group": "C2/m", "property": "band gap", "method": {"name": "HSE06, without phonons or spin–orbit coupling, but for the values that name the coupling", "program": "our DFT code", "known_error": "In our tests on six semiconductors with 4f electrons in the core, HSE06's gap was narrower than the measured one, mostly an edge of absorption, by 0.35 eV on average and by up to 0.6."}, "notes": ["HSE06's band edges were sought on its k-mesh, at points where the ground state's bands lie at or near their edges, and where its own levels pointed to a narrower gap. So a place that symmetry doesn't fix is usually taken from those bands, and is only rough.", "Real 4f levels can lie within the gap, and absorb light below it.", "Coordinates of k are in the reciprocal axes of the conventional cell.", "The remaining notes are on the crystal's structure and ground state.", "Ho is calculated as trivalent, with its 4f electrons held in the core, so their moment and levels are left out. Its PAW file is pslibrary's, regenerated with an added f projector that was set by agreement with VASP.", "The ground state's values with spin–orbit coupling are our DFT code's without it, plus the changes that VASP finds in r²SCAN, since our DFT code can't add it with our PAW files that hold 4f electrons in the core."], "caution": "The crystal's structure or ground state is in some doubt; see the notes after the results.", "values": {"band_gap_eV": 2.12, "gap_type": "indirect", "valence_top_at": "Γ", "conduction_bottom_at": "zone-boundary point k = (0, 1, 0)", "least_direct_gap_eV": 2.58, "least_direct_gap_at": "near k = (0, 0.83, 0)", "band_gap_with_spin_orbit_eV": 1.88, "least_direct_gap_with_spin_orbit_eV": 2.45}, "structure": {"cell": {"a": 7.972, "b": 13.81, "c": 8.513, "beta": 108.23}, "sites": [["K", "2a", 0, 0, 0], ["K", "4g", 0, 0.3297, 0], ["La", "4h", 0, 0.1662, 0.5], ["Ho", "2d", 0, 0.5, 0.5], ["Te", "4i", 0.2522, 0, 0.7177], ["Te", "8j", 0.2325, 0.3395, 0.7166]], "relaxed_in": "r²SCAN+rVV10", "starting_structure": "a calculated one from the Alexandria database"}, "ground_state": {"method": "r²SCAN+rVV10", "program": "our DFT code", "energy_above_hull_meV_per_atom": 6, "band_gap_eV": 1.81, "band_gap_with_spin_orbit_eV": 1.57, "magnetic_order_without_4f_moments": "none"}, "notes_on_the_results": {"notes": ["The gap with spin–orbit coupling is HSE06's, less the 0.24 eV that the coupling takes from the gap in VASP's r²SCAN on this structure. That is only an estimate, and may be too wide, since VASP's band edges weren't searched for. The least direct gap with it is estimated in the same way. The coupling can't be added in our DFT code, since our PAW files with 4f electrons in the core are only scalar-relativistic.", "The remaining notes are on the crystal's structure and ground state.", "The ground state's band edges weren't searched for again with spin–orbit coupling, so its gap with that may be too wide."]}, "run_times": {"this_property": ["Our DFT code, HSE06 single point with band energies (12 atoms, 3×3×3 k-mesh, bands at 8 k-points): 3.1 min on 16 vCPUs (AMD EPYC)."]}}